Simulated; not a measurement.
{"formula": "Nb2CuGa3", "space_group": "P6_3/mmc", "property": "optical response and colour of a metal", "method": {"name": "r²SCAN", "program": "dft", "known_error": "In our tests on 21 metals, its reflectance near 633 nm missed the measured one by 4 percentage points in the median, but by 19 to 28 in copper, TiN and AuAl₂, and in an earlier test by 38 in VN."}, "notes": ["The spectrum is that of independent particles, without local fields or spin–orbit coupling. The free electrons' damping isn't calculated, but taken as 0.1 eV. The transitions between bands are smeared by 0.1 eV, and their lifetimes, which would smooth peaks and dips, are left out.", "A reflectance is a flat surface's at normal incidence, and the colour is that of its mirror reflection in daylight. They and ε are means over polarisations. The film is free-standing and has that mean ε, and the sunlight is AM1.5G. The sphere is far smaller than the wavelength, and a value for a range is a mean over photon energy. The dip is the lowest clear local minimum from 390 to 750 nm, and its place is only rough.", "The lowest plasmon is taken as the first energy at which ε₁ rises through zero with an ε₂ under 2, or under 5 if that zero is sharp. The strongest peak of energy loss can lie far higher. Over 8 eV ε₁ often grazes zero, so the plasmon can be many eV wide, and another zero could have counted. Its energy hasn't been tested against measurement."], "values": {"unscreened_plasma_energy_of_free_electrons_eV": 2.51, "least_unscreened_plasma_energy_over_polarisations_eV": 2.13, "polarisation_of_plasmon_and_onset": "along c", "lowest_plasmon_eV": 17.84, "interband_onset_eV": null, "reflectance_percent": {"450 nm": 49, "550 nm": 55, "633 nm": 52, "650 nm": 52}, "permittivity_at_633_nm": {"ε1": 10, "ε2": 24}, "dip_in_reflectance": {"wavelength_nm": 720, "reflectance_percent": 51}, "interband_ε2": {"0.5 eV": 51, "0.75 eV": 43, "1 eV": 34, "1.25 eV": 30, "1.5 eV": 25, "2 eV": 24, "3 eV": 16, "5 eV": 16}, "colour_CIELAB": {"L*": 78, "a*": -2, "b*": 5, "C*": 5}, "sunlight_absorbed_by_an_opaque_piece_percent": 46, "daylight_through_a_10_nm_film_percent": 18, "width_of_hyperbolic_range_eV": 0.0, "absorption_of_a_small_sphere_in_water_um2_per_um3": {"400 to 700 nm": 12, "700 to 1350 nm": 4.4}, "mean_interband_ε2_from_800_to_2500_nm": 36}, "structure": {"cell": {"a": 5.077, "c": 7.956}, "sites": [["Nb", "4f", "1/3", "2/3", 0.0684], ["Cu", "2a", 0, 0, 0], ["Ga", "6h", 0.83, 0.66, 0.25]], "relaxed_in": "r²SCAN", "starting_structure": "a calculated one from the Alexandria database"}, "ground_state": {"method": "r²SCAN", "program": "dft", "energy_above_hull_meV_per_atom": 10, "magnetic_order": "none"}, "notes_on_the_results": {"notes": ["The free electrons' plasma energy is 2.51 eV (2.1 across c and 3.1 along c). The plasmon is given for light polarised along c, where the crystal conducts best. That polarisation's ε₁ first rises through zero at 0.56 eV, but with an ε₂ of 58 that is too damped to count as a plasmon. The lowest zero that is sharp, or has little loss, is the plasmon at 17.84 eV.", "Up to 8 eV, the mean ε₂ of the transitions between bands has a local peak of 16 at 5.1 eV. For light polarised along c, the ε₂ of the transitions between bands is already over 1 at 0.3 eV, the lowest energy that is looked at, so no onset is given. A clear window, in which it stays under 1 just above the plasmon, is looked for only where the plasmon lies under 5 eV.", "At 633 nm, depending on the polarisation, it reflects 53% across c and 50% along c, a contrast of 3 points.", "The absorption of a small sphere of it in water has no strong, clear peak between 0.5 and 5 eV, but rises to 31 μm² per μm³ by 5 eV. The sphere's plasmon needs ε₁ near −3.5 and a small ε₂.", "From 4.54 eV to 5.16 eV, ε₁ is negative for one polarisation and positive for another, and that is the widest of several such stretches. But to count as hyperbolic it has to be larger in size than ε₂ in both, and no such range is 0.05 eV wide. Within that stretch it comes nearest at 4.99 eV, where ε is 2.4 + 17i across c and −2.1 + 15i along c.", "The remaining notes are on the crystal's structure and ground state.", "The crystal lies 10 meV per atom above another structure of this formula, one from our own calculations in space group Cmcm."]}, "run_times": {"this_property": ["r²SCAN single point with independent-particle optics (12 atoms, 486 k-points, 161 bands, k·p interpolation between the k-points): 1.8 min on 4 vCPUs (AMD EPYC)."]}}